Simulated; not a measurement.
{"formula": "Hf2Mn3Ge", "space_group": "P6_3/mmc", "property": "altermagnetism and spin splitting", "method": {"name": "r²SCAN", "program": "dft", "known_error": "Its classing of a given order agreed with a second analysis for all 137 antiferromagnets in our tests, so it is as sure as the calculated order and structure."}, "notes": ["In the calculated order, spins are parallel out to 2.53 Å, and opposed in 2/3 of the Mn–Mn pairs at 2.69 Å. The real crystal's pattern can be another.", "The values leave out spin–orbit coupling.", "The remaining notes are on the crystal's structure and ground state.", "A non-collinear magnetic order, of which none was calculated, may be lower.", "r²SCAN can give a metal moments that are too large, or that the real one lacks, and can choose the wrong order.", "r²SCAN's large moments on Mn made several metals' volumes over 5% too large in our tests."], "caution": "The crystal's structure or ground state is in some doubt; see the notes after the results.", "values": {"is_altermagnet": false, "largest_spin_moment_within_a_sphere_μB": 3.15, "best_other_order_less_best_altermagnet_meV_per_magnetic_atom": -101}, "structure": {"cell": {"a": 5.222, "c": 8.174}, "sites": [["Hf", "4f", "1/3", "2/3", 0.0565], ["Mn", "6h", 0.8282, 0.6564, 0.25], ["Ge", "2a", 0, 0, 0]], "relaxed_in": "r²SCAN", "starting_structure": "a calculated one from the Alexandria database"}, "ground_state": {"method": "r²SCAN", "program": "dft", "energy_above_hull_meV_per_atom": 50, "magnetic_order": "antiferromagnetic"}, "notes_on_the_results": {"notes": ["It isn't an altermagnet, since a translation takes one spin's atoms to the other's, which makes the two spins' bands the same at every k-point. Of the orders that were searched, the best altermagnet lies 101 meV per Mn higher. That compares the best order of each sort on the structure and k-points of the search's rougher runs, and so leaves out what each gains by relaxing.", "The remaining notes are on the crystal's structure and ground state.", "In its magnetic order, a distortion strains the crystal by up to 0.2% and shifts atoms by up to 0.04 Å, which is averaged out in the structure that is given."]}}